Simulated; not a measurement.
{"material": "amorphous Sb₃₀Ge₂₆Se₄₄", "nominal_atomic_percent": {"Ge": 26.0, "Sb": 30.0, "Se": 44.0}, "how_its_cells_were_made": "A learned potential (a NEP) cooled 6 melts of about 100 atoms (starting temperature 1200 K) at 0.7 K/ps, under 0.3 GPa, and another, PET-MAD, annealed them. VASP, in r²SCAN+rVV10 without spin, then relaxed each glass's atoms and volume at 0 K. The melts were cooled under a load, which was chosen to bring six trial glasses near their measured densities. So fast a quench leaves more disorder than a real glass has, and the composition may really crystallise or unmix.", "cell": "Number 5 of 6. One cell's values scatter about the glass's.", "atoms_in_the_cell": {"Ge": 26, "Sb": 30, "Se": 44}, "structure": {"method": "A learned potential's quench, last relaxed in r²SCAN+rVV10 by our DFT code.", "cubic_cell_side_angstrom": 14.276, "positions_angstrom": {"Ge": [[10.25, 9.61, 7.79], [13.33, 11.14, 13.02], [3.0, 11.9, 7.43], [2.32, 9.95, 12.38], [6.65, 1.08, 13.39], [5.38, 1.09, 6.42], [9.38, 13.81, 1.03], [1.36, 13.16, 10.59], [9.87, 2.84, 14.0], [6.67, 12.23, 8.82], [8.62, 3.43, 4.19], [1.85, 10.76, 3.99], [13.57, 13.63, 4.92], [11.86, 0.89, 8.36], [13.29, 9.96, 6.08], [8.69, 13.44, 7.77], [7.04, 6.74, 2.45], [13.58, 8.79, 9.98], [1.62, 0.21, 4.58], [0.74, 5.6, 9.72], [7.89, 8.97, 8.2], [13.51, 3.96, 0.99], [5.48, 12.34, 11.18], [5.76, 9.87, 2.63], [13.52, 4.77, 6.92], [9.56, 4.05, 1.92]], "Sb": [[9.37, 5.62, 5.69], [8.9, 1.06, 5.62], [13.08, 12.84, 7.47], [3.97, 0.58, 13.62], [13.8, 11.71, 3.05], [12.44, 2.59, 10.38], [0.25, 7.63, 1.47], [7.09, 6.54, 7.31], [7.78, 11.73, 0.4], [9.4, 6.49, 13.7], [1.02, 6.16, 3.89], [5.29, 4.6, 5.75], [4.79, 1.38, 3.05], [1.29, 3.51, 2.86], [12.24, 1.18, 3.36], [9.85, 10.04, 13.52], [3.16, 2.42, 5.31], [4.59, 6.47, 3.62], [7.76, 5.53, 9.95], [5.61, 3.62, 10.17], [6.0, 7.39, 11.31], [3.94, 7.42, 9.2], [0.94, 2.88, 9.69], [3.3, 10.62, 1.71], [2.77, 3.23, 13.16], [9.21, 7.72, 3.72], [10.13, 11.53, 11.02], [10.97, 6.38, 1.86], [13.68, 0.07, 1.01], [11.48, 4.71, 8.66]], "Se": [[11.08, 2.37, 6.59], [7.56, 5.02, 0.75], [7.28, 2.21, 7.42], [1.48, 9.23, 5.74], [1.19, 11.88, 13.67], [7.5, 1.01, 1.37], [10.89, 0.69, 13.8], [13.45, 8.85, 12.49], [4.81, 13.67, 8.06], [9.85, 0.3, 9.54], [12.4, 9.74, 3.85], [0.84, 6.44, 7.49], [11.02, 9.24, 10.05], [0.46, 2.72, 7.14], [1.92, 10.85, 10.08], [8.06, 2.76, 12.42], [7.48, 9.45, 10.53], [6.28, 3.58, 3.46], [0.04, 2.14, 13.77], [10.39, 11.79, 6.78], [1.43, 13.8, 8.08], [12.48, 12.58, 11.32], [12.82, 6.29, 10.45], [7.47, 13.51, 12.06], [2.83, 8.14, 1.07], [1.8, 14.26, 2.13], [6.3, 10.49, 7.23], [4.74, 10.73, 12.75], [10.4, 13.6, 3.2], [2.1, 7.03, 11.05], [11.74, 11.23, 0.53], [0.5, 5.68, 14.05], [4.95, 4.68, 12.43], [11.68, 8.04, 6.73], [12.98, 5.07, 4.61], [3.91, 4.87, 8.59], [6.4, 14.14, 4.61], [6.44, 8.4, 0.81], [11.03, 4.54, 12.79], [5.45, 8.67, 4.7], [3.17, 12.59, 4.92], [3.86, 14.27, 11.09], [7.76, 11.11, 2.99], [3.46, 3.77, 1.39]]}}, "density": {"method": "The volume that VASP's r²SCAN+rVV10 gave after the learned potential's quench.", "known_error": "It was about 4% under the measured density in 32 chalcogenide glasses and films.", "g_per_cm3": 5.15}, "thermal_conductivity": {"method": "Calculated by the harmonic theory of Allen and Feldman, in r²SCAN+rVV10 without spin, by our plane-wave PAW DFT code. That relaxed the cell's atoms again at its volume, to 0.003 eV/Å, and found its force constants by perturbation theory, at 300 eV and Γ. They were interpolated to 4×4×4 wavevectors. The long-ranged forces of the Born charges are left out in this cell, where the filled and empty levels at that k-point, which may be a defect's, lie within 0.5 eV, and the levels there are smeared by 0.05 eV. A mode's diffusivity sums its couplings to the others by the heat flux, and we gave that sum's delta function a Gaussian's standard deviation of 0.37 meV, which is four spacings of the lower half of the modes. The modes have Bose–Einstein statistics, and the structure is frozen at every temperature. Anharmonicity, the long free paths of sound waves, any electrons' heat and a film's interfaces are left out.", "known_error": "It usually reads low, and it failed its check on changes. For about 35 chalcogenide glasses and films at room temperature, it gave a median of about 0.75 of the measured value, and 0.6 to 1.15 for eight in ten. Most bulk selenides read about 0.7, as did Ge₂Sb₂Te₅, the best-measured film, while one laboratory's films and two Te-rich glasses mostly read high. It followed the changes among bulk Ge–Ga–Se glasses, but among like tellurides it did worse than assuming none. Other temperatures are unchecked, and many such glasses soften or crystallise below 600 K.", "at_300_k_w_per_m_k": 0.152, "along_x_y_and_z_at_300_k_w_per_m_k": [0.163, 0.154, 0.139], "by_temperature_w_per_m_k": {"100 K": 0.139, "150 K": 0.147, "200 K": 0.15, "250 K": 0.151, "300 K": 0.152, "400 K": 0.153, "500 K": 0.154, "600 K": 0.154}}, "run_times": ["r²SCAN+rVV10 relaxation, perturbation theory and Allen–Feldman sums in our DFT code (100 atoms): 1,200 s on 16 vCPUs (AMD EPYC)."]}